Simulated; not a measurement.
{"formula": "Ti4NiAu", "space_group": "P4/mmm", "property": "magnetic ground state among collinear orders", "method": {"name": "r²SCAN", "program": "dft", "known_error": "On metals of V to Ni other than oxides and halides in our tests, it told rightly whether a magnet has a net moment or is an antiferromagnet in 82 of 96, made strong magnets' net moments 14% too large on average, and gave moments to 13 of 22 that have no magnetic order. Its competing phases and elements may have used any of our builds. Put on one zero, their energies agreed within 0.13 meV per atom in nine of ten, but about one magnetic run in fifty ended in another state."}, "notes": ["The moments are spins alone, and a site's is that within a sphere whose radius is about 0.4 of its atom's shortest bond.", "A label such as Ti1 counts that element's sites, in the structure's order.", "The values with spin–orbit coupling rest on a further run, with no atom moved and the spins started along c. All the others leave it out.", "Plain r²SCAN's moments in the antiferromagnetic metals that we tested were about right where the measured ones are large, but 1 to 2 μB too high where those are about 2 μB or less. Plain r²SCAN also gives moments, small or large, to many metals that have no magnetic order."], "caution": "Some of these results are doubtful; see the notes after them.", "values": {"magnetic_order": "antiferromagnetic", "kind_of_order_is_decided_in_this_method": false, "net_moment_μB_per_formula_unit": 0.0, "site_moments_μB": {"Ti1": [0.17, -0.17], "Ni": [0.29, -0.29]}, "with_spin_orbit": {"sizes_of_spin_moments_μB": {"Ti": {"from": 0.0, "to": 0.15}, "Ni": 0.27}}, "without_it_on_the_same_k_points": {"sizes_of_spin_moments_μB": {"Ti": {"from": 0.0, "to": 0.16}, "Ni": 0.27}}, "list_of_orders": [{"order": "the ground state's order (spins opposed in all of the Ti1–Ti1 pairs at 3.00 Å and all of the Ni–Ni pairs at 3.00 Å)", "energy_meV_per_magnetic_atom": -1.7}, {"order": "spins opposed in all of the Ni–Ni pairs at 3.00 Å (0.1 μB on Ti)", "energy_meV_per_magnetic_atom": -1.2}, {"order": "no moments", "energy_meV_per_magnetic_atom": 0}]}, "structure": {"cell": {"a": 2.99, "c": 10.559}, "sites": [["Ti", "2g", 0, 0, 0.3187], ["Ti", "2h", 0.5, 0.5, 0.1447], ["Ni", "1a", 0, 0, 0], ["Au", "1d", 0.5, 0.5, 0.5]], "relaxed_in": "r²SCAN", "starting_structure": "a calculated one from the Open Quantum Materials Database"}, "ground_state": {"method": "r²SCAN", "program": "dft", "energy_above_hull_meV_per_atom": 64}, "notes_on_the_results": {"notes": ["By their coarse meshes of k-points, the list's energies can be several meV off.", "The magnetic order is undecided, since the lowest states are too close to rank with confidence. The values are for one of them. Spins are opposed in all of the Ni–Ni pairs at 2.99 Å and in all of the Ti1–Ti1 pairs at 2.99 Å. The spins form alternating (110) layers, 2.1 Å apart. Only some starts reach its moments, and DFT often gives such a metal moments that the real one lacks, so this one's may not be real.", "This is the lowest state found from eight collinear starts. The list's distances and energies, per magnetic atom, are from rougher runs with fewer k-points, on the structure relaxed from parallel spins. With the two compared states relaxed and with the full k-points, this state lies 1.7 meV per magnetic atom below the state without moments. The atoms that count as magnetic here are half of the Ti and all of the Ni."]}}